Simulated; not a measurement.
{"formula": "LiScPtGe", "space_group": "F-43m", "property": "relaxed structure and formation energy", "method": {"name": "r²SCAN", "program": "dft", "known_error": "On alloys and other crystals with few anions or none in our tests, it missed measured formation enthalpies by 0.05 eV per atom and volumes by 1.5% on average. Its competing phases and elements may have used any of our builds. Put on one zero, their energies agreed within 0.13 meV per atom in nine of ten, but about one magnetic run in fifty ended in another state."}, "notes": ["A learned potential took the relaxation's first steps, and DFT finished it. No distortion of lower symmetry was looked for, except any that an order of spins or orbitals brings, so the crystal may be unstable against one.", "The values with spin–orbit coupling rest on a further run, with no atom moved. All the others leave it out.", "The hull is built from a list of measured and predicted phases of these elements, in the same method. Most of those were relaxed by a learned potential and then loosely by DFT, which in a few left the potential's cell as it was.", "In our tests the cohesive energies of 22 transition metals missed by 0.4 eV per atom on average, and a compound carries its elements' errors in proportion.", "Our list of phases has no other structure of this formula, so none was compared.", "In an intermetallic compound, boride, carbide or silicide of a transition metal, the gap in r²SCAN can be too wide as well as too narrow."], "values": {"formation_energy_eV_per_atom": -0.958, "energy_above_hull_meV_per_atom": 0, "cohesive_energy_eV_per_atom": 4.75, "band_gap_eV": 1.16, "gap_is_direct": false, "least_direct_gap_eV": 1.35, "density_g_per_cm3": 8.67, "volume_Å3_per_atom": 15.31, "magnetic_order": "none", "formation_energy_with_spin_orbit_eV_per_atom": -0.95, "band_gap_with_spin_orbit_eV": 1.14, "least_direct_gap_with_spin_orbit_eV": 1.28, "dimensions_of_bonding": 3, "is_polar": false, "nearest_neighbours_Å": {"Li–Ge": 2.71, "Li–Sc": 2.71, "Sc–Pt": 2.71}, "neighbours": {"Li": "4 Sc at 2.71 Å, 4 Ge at 2.71 Å and 6 Pt at 3.13 Å", "Sc": "4 Li at 2.71 Å, 4 Pt at 2.71 Å and 6 Ge at 3.13 Å", "Pt": "4 Sc at 2.71 Å, 4 Ge at 2.71 Å and 6 Li at 3.13 Å", "Ge": "4 Li at 2.71 Å, 4 Pt at 2.71 Å and 6 Sc at 3.13 Å"}, "lowest_mixture_of_other_formulas": [{"formula": "ScPtGe", "space_group": "Pnma", "share_of_atoms": 0.55, "formation_energy_eV_per_atom": -1.149, "structure_is_from": "the Materials Project"}, {"formula": "Li15Ge4", "space_group": "I-43d", "share_of_atoms": 0.317, "formation_energy_eV_per_atom": -0.357, "structure_is_from": "the Materials Project"}, {"formula": "ScPt", "space_group": "Cmcm", "share_of_atoms": 0.133, "formation_energy_eV_per_atom": -1.32, "structure_is_from": "OQMD"}], "energy_above_that_mixture_meV_per_atom": -37}, "structure": {"cell": {"a": 6.257}, "sites": [["Li", "4a", 0, 0, 0], ["Sc", "4c", 0.25, 0.25, 0.25], ["Pt", "4b", 0.5, 0.5, 0.5], ["Ge", "4d", 0.75, 0.75, 0.75]], "relaxed_in": "r²SCAN", "before_relaxation": {"source": "a calculated one from the Open Quantum Materials Database", "space_group": "F-43m", "cell": {"a": 6.291}, "sites": [["Li", "4a", 0, 0, 0], ["Sc", "4c", 0.25, 0.25, 0.25], ["Pt", "4b", 0.5, 0.5, 0.5], ["Ge", "4d", 0.75, 0.75, 0.75]]}}, "notes_on_the_results": {"notes": ["The formation energy is relative to bcc Li, hcp Sc (ferromagnetic in r²SCAN, unlike the real metal; the moments lower that metal by about 40 meV per Sc atom), fcc Pt and diamond Ge.", "The ScPt in the mixture lies 15 meV per atom below a measured form, which is in space group Pm-3m (COD 1523662).", "The relaxed crystal is itself among the listed phases, one from OQMD.", "No moments survive from a start with parallel spins.", "The band gap is indirect, from a point near k = (0.22, 0.22, 0) to a point near k = (0.26, 0, 0). At their nearest, the two edges' k-points lie 0.23 Å⁻¹ apart. The least direct gap lies at a point near k = (0.13, 0.12, 0). Here k is in the reciprocal axes of the conventional cell."]}, "run_times": {"relaxation_and_ground_state": ["The learned potential PET-MAD, first guess at the structure, which DFT may not use (4 atoms): 10 s on 4 vCPUs (AMD EPYC).", "r²SCAN single point, 3 runs (4 atoms): from 2 s (5×5×5 k-mesh) to 6 s (9×9×9 k-mesh) on 4 vCPUs (AMD EPYC), summing to 13 s.", "r²SCAN relaxation (4 atoms, 5×5×5 k-mesh, 4 steps): 5 s on 4 vCPUs (AMD EPYC).", "r²SCAN single point with band energies, 2 runs (4 atoms, 5×5×5 k-mesh): 4 s (bands at 29 k-points) and 5 s (bands at 47 k-points) on 4 vCPUs (AMD EPYC).", "r²SCAN+SOC single point with band energies (4 atoms, 5×5×5 k-mesh, bands at 11 k-points): 4 s on 4 vCPUs (AMD EPYC).", "Together these used 2.7 vCPU-minutes."]}}